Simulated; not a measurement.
{"formula": "K2PoTeO6", "space_group": "Fm-3m", "property": "refractive index and optical absorption", "method": {"name": "r²SCAN with spin–orbit coupling, by independent particles, with the shift that would give HSE06's gap without the coupling, and without excitons, local fields or phonons", "program": "dft", "known_error": "In our tests it missed 15 measured gaps of compounds of Tl, Pb or Bi by 0.4 eV on average, mostly too low, and eight refractive indices were 4% too high."}, "notes": ["Each transition is smeared by 0.1 eV, which limits how well an onset is placed.", "The remaining notes are on the crystal's structure and ground state.", "Nearly all the compounds of Po from which the hull is built are copies of like elements' compounds, so a missing competing phase is likelier than usual.", "Without spin–orbit coupling, the gap in r²SCAN of a compound of Pb, Bi or Po can be far wider than the real one, as it is in PbTe and Bi₂Te₃.", "With spin–orbit coupling a gap in r²SCAN is usually too narrow, so it needn't be nearer the real one than the gap without."], "caution": "Some of these results are doubtful; see the notes after them.", "structure": {"cell": {"a": 8.269}, "sites": [["K", "8c", 0.25, 0.25, 0.25], ["Po", "4a", 0, 0, 0], ["Te", "4b", 0.5, 0.5, 0.5], ["O", "24e", 0.2661, 0, 0]], "relaxed_in": "r²SCAN", "starting_structure": "a guess, made by putting other elements into another crystal's structure, with its cell estimated from like compounds, by learned potentials and a fit to DFT's volumes"}, "values": {"refractive_index_at_long_wavelengths": 2.22, "electronic_permittivity": 4.92, "refractive_index_at_589_nm": 2.37, "abbe_number": null, "onset_of_direct_absorption_at_1_per_μm_eV": 3.14, "onset_above_band_gap_eV": 1.41, "onset_of_direct_absorption_at_10_per_μm_eV": 3.38, "direct_absorption_at_589_nm_per_μm": 0, "efficiency_of_an_ideal_solar_cell_0.5_μm_thick_by_direct_absorption_percent": 1.7}, "ground_state": {"method": "r²SCAN", "program": "dft", "energy_above_hull_meV_per_atom": 0, "magnetic_order": "none"}, "notes_on_the_results": {"notes": ["Every transition is moved up by 0.96 eV, which without the coupling would make the least direct gap 3.22 eV, as in HSE06. The coupling narrows r²SCAN's least direct gap by 0.23 eV, to 2.03 eV, which the shift makes 2.99 eV. It narrows r²SCAN's band gap by 0.28 eV, and the same change turns the 2.01 eV in HSE06 into 1.73 eV.", "Up to 10 eV, the mean ε₂, smoothed by 0.1 eV, has peaks of 9.1 at 3.9 eV, 4.1 at 5.9 eV and 4.4 at 7.1 eV.", "The index rises by 0.1478 from 656 to 486 nm, for an Abbe number of 9.3, which doesn't count, since with phonons the crystal would absorb some of that light across its indirect gap.", "Sunlight (AM1.5G) offers 21.8 mA/cm² above the band gap of 1.73 eV, of which a film 500 nm thick on a mirror, with no reflection at its front, absorbs 1.3 by direct transitions. With only the radiative loss of a perfect absorber with that gap, a film's efficiency would be 1.7%. With so indirect a gap a real film also absorbs with a phonon's help, as silicon does, and could be far more efficient.", "Without the coupling, by the same functional and shift, absorption would reach 1 per μm at 3.44 eV, which is 1.43 eV above its band gap of 2.01 eV; the index at 589 nm would be 2.25; a film's efficiency would be 0.9%."]}, "run_times": {"this_property": ["HSE06 single point (10 atoms, 4×4×4 k-mesh): 9 s on 16 vCPUs (AMD EPYC).", "r²SCAN+SOC single point with band energies (10 atoms, 4×4×4 k-mesh, with a search for the band edges over many further k-points): 18 s on 16 vCPUs (AMD EPYC).", "r²SCAN+SOC single point with independent-particle optics (10 atoms, 5×5×5 k-mesh, 30×30×30 k-mesh for the optics, 62 empty bands): 13 min on 16 vCPUs (AMD EPYC).", "r²SCAN single point with independent-particle optics (10 atoms, 5×5×5 k-mesh, 30×30×30 k-mesh for the optics, 31 empty bands): 55 s on 16 vCPUs (AMD EPYC).", "r²SCAN single point with independent-particle optics (10 atoms, 5×5×5 k-mesh, 31 empty bands, k·p interpolation between the k-points): 72 s on 4 vCPUs (Intel Xeon).", "Together these used 3.8 vCPU-hours."]}}